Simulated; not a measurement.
{"material": "amorphous Si₀.₆Sn₀.₄O₂ on GaN", "family": "amorphous insulators on GaN and silicon carbide", "design": {"channel": "GaN", "host": "Si", "guest": "Sn", "share": 0.4, "nitrogen": 0}, "what": "one cell of amorphous Si₀.₆Sn₀.₄O₂", "formula": "Sn15O76Si23", "method": "Quenched from the melt with the learned potential PET-MAD, which also gave the vibrations, and relaxed with its cell in r²SCAN (our DFT code). The gap with vibrations is from one snapshot, so its difference from the gap at rest is noisy. A gap is at Γ. It passes over one filled level for every 20 anions, and up to as many empty ones that are spread over fewer than ten atoms. The optical permittivity is from r²SCAN in VASP.", "check_against_measurements": {"summary": "Barriers for holes were compared with 18 photoemission values from three groups, mostly of simple oxides on GaN. A change of insulator within one group's values was 0.63 eV off, against 1.03 eV for predicting no change, but among the metal oxides alone it was hardly better than predicting no change. Barriers for electrons failed the same check (1.6 eV off, no better than no change), and oxynitrides, the interface's own dipole and the other properties are unchecked.", "properties": {"barrier for holes": {"bar": "missed, with an error in a change of 0.63 eV, where 0.5 was allowed and predicting no change gives 1.03", "least_change_taken_as_resolved": "0.65 eV"}}, "failed": {"barrier for electrons": "an error in a change of 1.63 eV, against a bar of 0.50 and 1.60 for predicting no change"}}, "known_limit": "Against 12 measured cases on GaN and SiC, ten of this method's conduction edges were within about 0.8 eV, as often high as low. MgO's was about 3 eV too low, and that of an oxide of Al and Ti 1.5 eV too high. So a change in the barrier for electrons between insulators was no better than predicting none.", "caveats": ["By our own rule, a cell is partly crystallised if its cations' strongest Bragg peak is over half a perfect crystal's. Glassy ones have 0.15 to 0.4 of it, and some lie between.", "The hybrid's gaps of these glasses can miss those of real films by about 2 eV either way. Silica's is 9.9 eV against a measured 8.9 (Afanas'ev and Stesmans, 2000), and MgO's barriers on GaN are 2.3 eV for holes and 0.1 for electrons, against a measured 1.2 and 2.8 (Supardan and colleagues, 2019)."], "quench_ps": 13.8, "partly_crystallised": false, "density_g_cm3": 3.381, "optical_permittivity_zz": 2.507, "gap_ev": {"r2scan": 2.989, "hse06": 4.152, "dielectric_dependent_pbe0": 6.461, "dielectric_dependent_pbe0_with_vibrations": 6.324}, "cations": {"Si": {"anions_around": 4.0, "median_bond_angstrom": 1.624}, "Sn": {"anions_around": 4.8, "median_bond_angstrom": 1.983}}, "largest_force_left_ev_angstrom": 0.042, "structure_from_learned_potential": {"lattice_angstrom": [[12.171, 0.0, 0.0], [0.0, 12.171, 0.0], [0.0, 0.0, 12.171]], "sites_fractional": [["Sn", 0.3834, 0.6048, 0.6991], ["Si", 0.8758, 0.2671, 0.9321], ["Si", 0.7916, 0.4529, 0.6575], ["Si", 0.0615, 0.2401, 0.2159], ["Sn", 0.3919, 0.87, 0.6335], ["O", 0.287, 0.4485, 0.3517], ["O", 0.0834, 0.2717, 0.3431], ["O", 0.1073, 0.7662, 0.9251], ["Sn", 0.9902, 0.8145, 0.8293], ["O", 0.9186, 0.1325, 0.6272], ["O", 0.6799, 0.5097, 0.6115], ["O", 0.0141, 0.6751, 0.5424], ["Si", 0.8202, 0.1904, 0.2747], ["O", 0.3011, 0.6187, 0.9588], ["O", 0.5101, 0.0814, 0.7892], ["O", 0.3247, 0.7474, 0.1335], ["O", 0.3012, 0.156, 0.3359], ["O", 0.9805, 0.678, 0.3376], ["O", 0.4386, 0.752, 0.7308], ["Si", 0.9446, 0.6358, 0.6496], ["O", 0.7671, 0.8933, 0.2558], ["Sn", 0.5809, 0.5322, 0.4849], ["Si", 0.7516, 0.4068, 0.3246], ["Si", 0.5335, 0.0023, 0.4182], ["O", 0.9078, 0.2692, 0.8027], ["O", 0.8324, 0.7062, 0.6516], ["O", 0.14, 0.8686, 0.4331], ["O", 0.3512, 0.1849, 0.6715], ["O", 0.7401, 0.8991, 0.6936], ["Si", 0.2679, 0.1067, 0.2134], ["O", 0.8509, 0.7369, 0.1362], ["Sn", 0.8714, 0.9926, 0.6926], ["Si", 0.762, 0.7767, 0.7419], ["O", 0.465, 0.9597, 0.5246], ["O", 0.9075, 0.5102, 0.6253], ["O", 0.8221, 0.5185, 0.3513], ["O", 0.3205, 0.1311, 0.8822], ["Sn", 0.8629, 0.6038, 0.2221], ["O", 0.8648, 0.901, 0.4535], ["Sn", 0.6324, 0.1636, 0.8566], ["O", 0.5495, 0.1366, 0.4198], ["Si", 0.8448, 0.2227, 0.6937], ["O", 0.9274, 0.3673, 0.9971], ["Si", 0.46, 0.3864, 0.8107], ["Sn", 0.1592, 0.6166, 0.8808], ["O", 0.4997, 0.5198, 0.8058], ["O", 0.6531, 0.6028, 0.1947], ["O", 0.6315, 0.6644, 0.4046], ["O", 0.5274, 0.7717, 0.2382], ["Sn", 0.6626, 0.3021, 0.0927], ["Si", 0.8639, 0.8665, 0.1671], ["O", 0.5647, 0.3091, 0.7991], ["O", 0.7756, 0.4686, 0.7899], ["O", 0.4207, 0.316, 0.5058], ["O", 0.0152, 0.6535, 0.762], ["O", 0.2159, 0.3279, 0.5703], ["Si", 0.3409, 0.3017, 0.6107], ["O", 0.9918, 0.8839, 0.6817], ["O", 0.4786, 0.9782, 0.3017], ["O", 0.5524, 0.2007, 0.0078], ["O", 0.9727, 0.5272, 0.1381], ["O", 0.8196, 0.0813, 0.3493], ["O", 0.3274, 0.979, 0.7291], ["O", 0.0507, 0.4843, 0.4326], ["O", 0.3398, 0.7991, 0.377], ["O", 0.5645, 0.4296, 0.0699], ["O", 0.7488, 0.4073, 0.19], ["O", 0.0988, 0.492, 0.9642], ["Si", 0.5686, 0.6606, 0.2876], ["Sn", 0.1674, 0.3751, 0.4257], ["Si", 0.3853, 0.4717, 0.2668], ["O", 0.6579, 0.9546, 0.4333], ["O", 0.3445, 0.1853, 0.1354], ["O", 0.8112, 0.2934, 0.3596], ["O", 0.3798, 0.394, 0.7021], ["O", 0.9345, 0.2019, 0.2075], ["O", 0.7163, 0.0452, 0.9343], ["Si", 0.0247, 0.4357, 0.0577], ["Sn", 0.9947, 0.8436, 0.3799], ["Si", 0.2355, 0.7744, 0.4494], ["Sn", 0.6578, 0.5676, 0.8295], ["O", 0.4417, 0.5665, 0.5548], ["O", 0.904, 0.1481, 0.9844], ["O", 0.9168, 0.981, 0.8571], ["O", 0.6927, 0.581, 0.9844], ["O", 0.7169, 0.1838, 0.1892], ["O", 0.0883, 0.3434, 0.1335], ["O", 0.9799, 0.8912, 0.2287], ["O", 0.284, 0.9781, 0.1916], ["O", 0.4517, 0.3542, 0.2564], ["O", 0.1817, 0.6562, 0.4154], ["Si", 0.3796, 0.0944, 0.7675], ["Si", 0.0574, 0.6138, 0.4325], ["Si", 0.3598, 0.6343, 0.0753], ["Sn", 0.3875, 0.859, 0.2356], ["O", 0.4743, 0.5628, 0.317], ["O", 0.1405, 0.1373, 0.187], ["O", 0.2741, 0.7733, 0.577], ["O", 0.8609, 0.9428, 0.06], ["O", 0.233, 0.5774, 0.7405], ["O", 0.7452, 0.1425, 0.7348], ["O", 0.8341, 0.7747, 0.8542], ["Si", 0.8439, 0.0298, 0.9616], ["Si", 0.7731, 0.9595, 0.3716], ["O", 0.8033, 0.3255, 0.6217], ["O", 0.4927, 0.6309, 0.0512], ["Si", 0.6, 0.558, 0.0761], ["O", 0.6364, 0.4114, 0.3925], ["Sn", 0.4384, 0.2362, 0.3668], ["Sn", 0.3911, 0.2227, 0.9916], ["O", 0.7411, 0.2807, 0.9458], ["O", 0.6488, 0.7113, 0.7639], ["O", 0.3389, 0.5248, 0.1546], ["O", 0.3845, 0.3652, 0.9177]]}, "structure_after_r2scan": {"lattice_angstrom": [[12.273, 0.152, -0.123], [0.152, 12.025, 0.507], [-0.123, 0.507, 12.145]], "sites_fractional": [["Sn", 0.3591, 0.589, 0.6796], ["Si", 0.8678, 0.2869, 0.9401], ["Si", 0.7559, 0.4887, 0.6663], ["Si", 0.0506, 0.2363, 0.2201], ["Sn", 0.4626, 0.841, 0.658], ["O", 0.2932, 0.4286, 0.3569], ["O", 0.068, 0.2901, 0.337], ["O", 0.085, 0.7665, 0.9179], ["Sn", 0.972, 0.8307, 0.8196], ["O", 0.9139, 0.1894, 0.6338], ["O", 0.6517, 0.5547, 0.6035], ["O", 0.0069, 0.6734, 0.5396], ["Si", 0.8143, 0.192, 0.2886], ["O", 0.2672, 0.6279, 0.9618], ["O", 0.5469, 0.0528, 0.815], ["O", 0.2979, 0.7429, 0.1425], ["O", 0.3022, 0.1548, 0.3381], ["O", 0.0314, 0.6572, 0.345], ["O", 0.4542, 0.6982, 0.7543], ["Si", 0.9246, 0.6515, 0.6447], ["O", 0.7985, 0.9192, 0.2372], ["Sn", 0.5627, 0.5379, 0.4682], ["Si", 0.7524, 0.4131, 0.3259], ["Si", 0.5453, 0.9789, 0.4089], ["O", 0.8914, 0.3147, 0.8098], ["O", 0.8231, 0.7384, 0.6264], ["O", 0.1587, 0.8509, 0.4652], ["O", 0.3829, 0.1457, 0.6808], ["O", 0.7502, 0.951, 0.6471], ["Si", 0.2597, 0.1066, 0.2206], ["O", 0.8786, 0.742, 0.1541], ["Sn", 0.8758, 0.0374, 0.6895], ["Si", 0.7545, 0.8228, 0.6991], ["O", 0.4939, 0.9309, 0.5257], ["O", 0.8776, 0.5295, 0.6335], ["O", 0.8327, 0.5188, 0.3447], ["O", 0.352, 0.0911, 0.8947], ["Sn", 0.9166, 0.6025, 0.2356], ["O", 0.8756, 0.8753, 0.4432], ["Sn", 0.6422, 0.1585, 0.8817], ["O", 0.5611, 0.1147, 0.4088], ["Si", 0.8316, 0.2614, 0.7063], ["O", 0.9066, 0.3849, 0.0107], ["Si", 0.4514, 0.3667, 0.8034], ["Sn", 0.138, 0.6196, 0.8695], ["O", 0.4798, 0.4993, 0.7852], ["O", 0.6328, 0.6064, 0.1664], ["O", 0.6173, 0.6667, 0.3771], ["O", 0.5122, 0.7763, 0.205], ["Sn", 0.6533, 0.3132, 0.1004], ["Si", 0.9018, 0.8722, 0.173], ["O", 0.5564, 0.2873, 0.8019], ["O", 0.7318, 0.5193, 0.7907], ["O", 0.4353, 0.288, 0.5079], ["O", 0.9947, 0.6681, 0.7562], ["O", 0.2299, 0.267, 0.5638], ["Si", 0.3556, 0.2627, 0.6111], ["O", 0.9869, 0.9168, 0.6735], ["O", 0.4666, 0.9643, 0.3058], ["O", 0.5527, 0.1965, 0.0268], ["O", 0.0037, 0.5271, 0.136], ["O", 0.8199, 0.0789, 0.371], ["O", 0.3858, 0.9352, 0.7531], ["O", 0.0766, 0.4645, 0.479], ["O", 0.3418, 0.7733, 0.3782], ["O", 0.5689, 0.4447, 0.0372], ["O", 0.7376, 0.4124, 0.1934], ["O", 0.0827, 0.4819, 0.9425], ["Si", 0.5579, 0.6602, 0.2581], ["Sn", 0.1759, 0.348, 0.4296], ["Si", 0.3806, 0.4621, 0.2626], ["O", 0.6673, 0.9247, 0.4052], ["O", 0.3171, 0.1924, 0.1293], ["O", 0.8111, 0.2941, 0.3679], ["O", 0.3703, 0.3622, 0.6936], ["O", 0.9246, 0.2009, 0.2156], ["O", 0.7389, 0.0449, 0.965], ["Si", 0.0225, 0.4325, 0.0506], ["Sn", 0.0176, 0.8255, 0.4016], ["Si", 0.2608, 0.7597, 0.4763], ["Sn", 0.6018, 0.6191, 0.7944], ["O", 0.4238, 0.5533, 0.541], ["O", 0.9184, 0.1636, 0.9793], ["O", 0.9232, 0.9984, 0.8532], ["O", 0.6384, 0.6415, 0.9464], ["O", 0.7085, 0.189, 0.2059], ["O", 0.0828, 0.3256, 0.1187], ["O", 0.0126, 0.8809, 0.2469], ["O", 0.2762, 0.9794, 0.1948], ["O", 0.4571, 0.3474, 0.2526], ["O", 0.2057, 0.636, 0.4806], ["Si", 0.4182, 0.0578, 0.7861], ["Si", 0.0835, 0.5952, 0.4641], ["Si", 0.3296, 0.6364, 0.0767], ["Sn", 0.3739, 0.8509, 0.2349], ["O", 0.4657, 0.5582, 0.3026], ["O", 0.1289, 0.1281, 0.2158], ["O", 0.3275, 0.7586, 0.595], ["O", 0.917, 0.9446, 0.0577], ["O", 0.2133, 0.5776, 0.7344], ["O", 0.7575, 0.1587, 0.7579], ["O", 0.812, 0.8075, 0.821], ["Si", 0.8689, 0.04, 0.9675], ["Si", 0.7872, 0.9504, 0.3636], ["O", 0.7585, 0.3588, 0.6406], ["O", 0.4568, 0.6338, 0.0453], ["Si", 0.5768, 0.5785, 0.0485], ["O", 0.6439, 0.4203, 0.3999], ["Sn", 0.4448, 0.2208, 0.3673], ["Sn", 0.393, 0.2016, 0.9945], ["O", 0.7355, 0.2826, 0.959], ["O", 0.6294, 0.7776, 0.7061], ["O", 0.3168, 0.5166, 0.1544], ["O", 0.3749, 0.3447, 0.9098]]}, "run_times": ["r²SCAN and HSE06 on the channel's crystal in our DFT code (4 atoms): 11 s on 16 vCPUs (Intel Xeon).", "melt, quench and vibrations of the glass with PET-MAD, 6 runs (114 atoms): 1,793 to 2,736 s each on 4 vCPUs (AMD EPYC).", "r²SCAN relaxation of the glass in our DFT code, 6 runs (114 atoms): 236 to 503 s each on 16 vCPUs (AMD EPYC).", "levels of the glass in our DFT code, once with HSE06 and twice with dielectric-dependent PBE0, 6 runs (114 atoms): 287 to 449 s each on 16 vCPUs (AMD EPYC).", "melt and quench of the insulator on the channel with PET-MAD, 10 runs (297 atoms): 664 to 1,768 s each on 16 vCPUs (AMD EPYC, Intel Xeon).", "r²SCAN relaxation of the stack in our DFT code, 10 runs (387 atoms): 360 to 1,059 s each on 16 vCPUs (AMD EPYC, Intel Xeon)."]}